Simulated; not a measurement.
{"formula": "La2Ag3AuSn4", "space_group": "P-4m2", "property": "electric field gradients and quadrupole couplings", "method": {"name": "r²SCAN", "program": "dft", "known_error": "These runs use's own PAW data, which differ from the ground state's."}, "notes": ["The gradients are for atoms at rest. Vzz is the tensor's principal value of largest size. A coupling is the size of eQVzz/h, for the isotope's tabulated quadrupole moment Q (Stone, IAEA, INDC(NDS)-0833, 2021). A site's number counts its element's sites in the structure's order.", "Spin–orbit coupling is left out, which can move the gradients at and beside Au and Sn. In our tests it moved some heavy elements' by next to nothing, and Bi's in Bi₂Se₃ by over half."], "caution": "Some of these results are doubtful; see the notes after them.", "structure": {"cell": {"a": 4.62, "c": 11.521}, "sites": [["La", "2g", 0, 0.5, 0.2365], ["Ag", "1a", 0, 0, 0], ["Ag", "2g", 0, 0.5, 0.6389], ["Au", "1b", 0.5, 0.5, 0], ["Sn", "1c", 0.5, 0.5, 0.5], ["Sn", "1d", 0, 0, 0.5], ["Sn", "2g", 0, 0.5, 0.8687]], "relaxed_in": "r²SCAN", "starting_structure": "a calculated one from the Alexandria database"}, "values": {"sites": {"La": {"Vzz_1e21_V_per_m2": 4.23, "asymmetry": 0.2, "isotope": "139La", "quadrupole_coupling_size_MHz": 21.1, "highest_NQR_line_MHz": 4.5}, "Ag1": {"Vzz_1e21_V_per_m2": -3.63, "asymmetry": 0.0}, "Ag2": {"Vzz_1e21_V_per_m2": -2.36, "asymmetry": 0.19}, "Au": {"Vzz_1e21_V_per_m2": -7.61, "asymmetry": 0.0, "Vzz_axis": "along c", "isotope": "197Au", "quadrupole_coupling_size_MHz": 101, "highest_NQR_line_MHz": 50.3}, "Sn1": {"Vzz_1e21_V_per_m2": -16.9, "asymmetry": 0.0}, "Sn2": {"Vzz_1e21_V_per_m2": -17.3, "asymmetry": 0.0}, "Sn3": {"Vzz_1e21_V_per_m2": -2.83, "asymmetry": 0.08}}}, "ground_state": {"method": "r²SCAN", "program": "dft", "energy_above_hull_meV_per_atom": 30, "magnetic_order": "none"}, "notes_on_the_results": {"notes": ["By Löwdin's projections in the DFT code, Au's d orbitals hold 9.64 electrons, and dxy + dx²−y² − (dxz + dyz)/2 − dz² is +0.03, with z along the axis of Vzz. These counts move charge from anions to cations, so they compare only between sites with like neighbours, and to about 0.03 electron. A positive imbalance makes Vzz more positive, but uneven p orbitals, which aren't counted, often outweigh it.", "The gradient at Au is less sure than the known error says. Those of linear gold(I) were 11 to 38% too small, and those of square-planar gold(III) up to 1.9 mm/s off, most of all where the measured one is near zero.", "At La, Ag1, Ag2, Sn1, Sn2 and Sn3, a coarser mesh of k-points may change the gradient by up to a quarter, or by 0.04 × 10²¹ V/m² where it is small."]}, "run_times": {"this_property": ["r²SCAN single point with electric field gradients (10 atoms, 1,620 k-points): 5.5 min on 4 vCPUs (Intel Xeon).", "r²SCAN single point with electric field gradients on a coarser k-mesh as a check (10 atoms, 768 k-points): 72 s on 4 vCPUs (Intel Xeon).", "r²SCAN single point (10 atoms, 384 k-points): 56 s on 4 vCPUs (AMD EPYC).", "Together these used 30 vCPU-minutes."]}}